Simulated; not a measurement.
{"formula": "NiAu4Zn2", "space_group": "I4/mmm", "property": "relaxed structure and formation energy", "method": {"name": "r²SCAN", "program": "our DFT code", "known_error": "On alloys and other crystals with few anions or none in our tests, it missed measured formation enthalpies by 0.05 eV per atom and volumes by 1.5% on average. Its competing phases and elements may have used any of our builds. Put on one zero, their energies agreed within 0.13 meV per atom in nine of ten, but about one magnetic run in fifty ended in another state."}, "notes": ["A learned potential took the relaxation's first steps, and DFT finished it. No distortion of lower symmetry was looked for, except any that an order of spins or orbitals brings, so the crystal may be unstable against one.", "The values with spin–orbit coupling rest on a further run, with no atom moved. All the others leave it out. In our tests on six compounds, our DFT code and VASP differed by 0.01 eV per atom on average in the coupling's effect on the formation energy.", "The hull is built from a list of measured and predicted phases of these elements, in the same method. Most of those were relaxed by a learned potential and then loosely by DFT, which in a few left the potential's cell as it was.", "In our tests the cohesive energies of 22 transition metals missed by 0.4 eV per atom on average, and a compound carries its elements' errors in proportion.", "The states at the Fermi level are averaged over about 0.1 eV.", "The formation energy is relative to ferromagnetic fcc Ni, fcc Au and hcp Zn.", "Our list of phases has no other structure of this formula, so none was compared."], "values": {"formation_energy_eV_per_atom": -0.14, "energy_above_hull_meV_per_atom": 23, "cohesive_energy_eV_per_atom": 3.18, "band_gap_eV": 0.0, "states_at_fermi_level_per_eV_per_atom": 0.22, "unenhanced_sommerfeld_coefficient_mJ_per_K2_per_mol_of_atoms": 0.52, "density_g_per_cm3": 14.11, "volume_Å3_per_atom": 16.43, "magnetic_order": "none", "formation_energy_with_spin_orbit_eV_per_atom": -0.154, "band_gap_with_spin_orbit_eV": 0.0, "states_at_fermi_level_with_spin_orbit_per_eV_per_atom": 0.22, "dimensions_of_bonding": 3, "is_polar": false, "nearest_neighbours_Å": {"Au–Zn": 2.71, "Ni–Au": 2.71}, "neighbours": {"Ni": "8 Au at 2.71 Å and 4 Zn at 2.77 Å [cuboctahedron]", "Au": "2 Ni at 2.71 Å, 4 Zn at 2.71 Å and 4 Au at 2.77 Å", "Zn": "8 Au at 2.71 Å and 2 Ni at 2.77 Å"}, "shortest_distances_of_other_pairs_Å": {"Zn–Zn": 3.76}, "lowest_mixture_of_other_formulas": [{"formula": "Au3Zn", "space_group": "Cmce", "share_of_atoms": 0.762, "formation_energy_eV_per_atom": -0.149, "structure_is_from": "the Materials Project"}, {"formula": "NiZn", "space_group": "P4/mmm", "share_of_atoms": 0.191, "formation_energy_eV_per_atom": -0.254, "structure_is_from": "the Materials Project"}, {"formula": "Ni", "share_of_atoms": 0.048}], "energy_above_that_mixture_meV_per_atom": 23}, "structure": {"cell": {"a": 5.533, "c": 7.512}, "sites": [["Ni", "2a", 0, 0, 0], ["Au", "8f", 0.25, 0.25, 0.25], ["Zn", "4c", 0, 0.5, 0]], "relaxed_in": "r²SCAN", "before_relaxation": {"source": "a calculated one from the Alexandria database", "space_group": "I4/mmm", "cell": {"a": 5.615, "c": 7.617}, "sites": [["Ni", "2a", 0, 0, 0], ["Au", "8f", 0.25, 0.25, 0.25], ["Zn", "4c", 0, 0.5, 0]]}}, "notes_on_the_results": {"notes": ["No lower state came from starting with parallel or opposed spins.", "Its electrons could fill whole bands, but these overlap the next by at least 0.84 eV."]}, "run_times": {"relaxation_and_ground_state": ["The learned potential PET-OMat, first guess at the structure, which DFT may not use (7 atoms): 10 s on 4 vCPUs (Intel Xeon).", "Our DFT code, r²SCAN single point, 9 runs: from 6 s (7 atoms, 7×7×7 k-mesh, light settings) to 22 s (14 atoms, 150 k-points, spin-polarised, light settings) on 4 vCPUs (AMD EPYC), summing to 96 s.", "Our DFT code, r²SCAN single point (14 atoms, 192 k-points, spin-polarised, light settings): 14 s on 16 vCPUs (AMD EPYC).", "Our DFT code, r²SCAN relaxation (7 atoms, 7×7×7 k-mesh, 5 steps): 15 s on 4 vCPUs (AMD EPYC).", "Our DFT code, r²SCAN single point with band energies (7 atoms, 384 k-points, bands at 163 k-points): 20 s on 4 vCPUs (AMD EPYC).", "Our DFT code, r²SCAN single point with density of states (7 atoms, 6×6×6 k-mesh, 12×12×12 k-mesh for the density of states): 15 s on 4 vCPUs (AMD EPYC).", "Our DFT code, r²SCAN+SOC single point with density of states (7 atoms, 6×6×6 k-mesh, 12×12×12 k-mesh for the density of states): 17 s on 16 vCPUs (AMD EPYC).", "Together these used 19 vCPU-minutes."]}}